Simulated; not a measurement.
{"series": "Loss of NHtBu from MMe(NHtBu) as a radical, in the gas", "what_changes": "the central atom, M", "about": "These values are gathered from the members' own records, and the series may have further members that aren't given here. A pair of members is compared in the methods that have both. The methods disagree on it if two put it in opposite orders, each by more than any stated margin, and it's otherwise too close to tell if one is within that margin. Signs are counted likewise. A percentage is null where the mean size is within the margin. Agreement between methods doesn't show that they're right.", "quantities": [{"quantity": "the reaction's enthalpy at 298 K, in kJ/mol", "methods_and_checks": ["Single points, in Gaussian bases, on PBE0-D3(BJ) structures, with shared vibrational and spin–orbit terms. CCSD(T) is in a triple-zeta basis, with MP2's correction to quadruple zeta. A member may never have been made. The check that follows covers only the members that are marked as within it. On 36 measured main-group bond enthalpies (nearly all to H, halogens or alkyls, and none of them to Ga or In), ωB97M-V is off by a mean of 10 kJ/mol (3.1%), and passes the marks that were set beforehand."], "members": [{"member": "ZnMe(NHtBu)", "ωB97M-V": 327.9, "PBE0-D3(BJ)": 311.8, "r²SCAN-D4": 308.8, "ωB97M(2)": 338.9, "CCSD(T)": 347.6}, {"member": "SeMe(NHtBu)", "ωB97M-V": 222.3, "PBE0-D3(BJ)": 220.0, "r²SCAN-D4": 207.9, "ωB97M(2)": 234.3, "CCSD(T)": 228.4}, {"member": "TeMe(NHtBu)", "note": "TeMe has a degenerate ground state, whose spin–orbit lowering (about 22 kJ/mol to first order) is treated only roughly, and may be missed in part or wholly. Every method shares that error.", "ωB97M-V": 196.2, "PBE0-D3(BJ)": 194.5, "r²SCAN-D4": 181.9, "ωB97M(2)": 208.6, "CCSD(T)": 204.4}], "agreement": {"margin": 4.0, "all methods": {"on_each_member's_sign": {"agree": 3, "disagree": 0}, "on_each_pair's_order": {"agree": 3, "disagree": 0}}, "PBE0-D3(BJ) against ωB97M-V": {"on_each_member's_sign": {"agree": 3, "disagree": 0}, "on_each_pair's_order": {"agree": 3, "disagree": 0}, "mean_difference": -6.7, "mean_absolute_difference_as_percent_of_the_mean_size": 2.7, "mean_absolute_difference_in_changes_between_members_as_percent_of_their_mean_size": 10.9}, "r²SCAN-D4 against ωB97M-V": {"on_each_member's_sign": {"agree": 3, "disagree": 0}, "on_each_pair's_order": {"agree": 3, "disagree": 0}, "mean_difference": -15.9, "mean_absolute_difference_as_percent_of_the_mean_size": 6.4, "mean_absolute_difference_in_changes_between_members_as_percent_of_their_mean_size": 3.6}, "ωB97M(2) against ωB97M-V": {"on_each_member's_sign": {"agree": 3, "disagree": 0}, "on_each_pair's_order": {"agree": 3, "disagree": 0}, "mean_difference": 11.8, "mean_absolute_difference_as_percent_of_the_mean_size": 4.7, "mean_absolute_difference_in_changes_between_members_as_percent_of_their_mean_size": 1.1}, "CCSD(T) against ωB97M-V": {"on_each_member's_sign": {"agree": 3, "disagree": 0}, "on_each_pair's_order": {"agree": 3, "disagree": 0}, "mean_difference": 11.3, "mean_absolute_difference_as_percent_of_the_mean_size": 4.6, "mean_absolute_difference_in_changes_between_members_as_percent_of_their_mean_size": 10.3}}}, {"quantity": "the length of the bond that breaks, in Å", "methods_and_checks": ["Relaxed in PBE0-D3(BJ), in the DFT code. On 33 measured gas-phase bond lengths, PBE0-D3(BJ) is off by a mean of 0.009 Å (0.5%), and passes the marks that were set beforehand."], "members": [{"member": "ZnMe(NHtBu)", "PBE0-D3(BJ)": 1.804}, {"member": "SeMe(NHtBu)", "PBE0-D3(BJ)": 1.851}, {"member": "TeMe(NHtBu)", "PBE0-D3(BJ)": 2.027}]}]}